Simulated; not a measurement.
{"formula": "AgIO2F2", "space_group": "Cmcm", "property": "band gap", "method": {"name": "HSE06, without phonons or spin–orbit coupling, but for the values that name the coupling", "program": "dft", "known_error": "In our tests on crystals other than halides to which it gave 4 to 6 eV, HSE06 missed 14 measured band gaps by 0.4 eV on average, nearly always too narrow, and 28 edges of absorption by as much, either way."}, "notes": ["HSE06's band edges were sought on its k-mesh, at points where the ground state's bands lie at or near their edges, and where its own levels pointed to a narrower gap. So a place that symmetry doesn't fix is usually taken from those bands, and is only rough.", "The change that spin–orbit coupling makes to the gap is from HSE06 made self-consistent with it.", "Coordinates of k are in the reciprocal axes of the conventional cell."], "values": {"band_gap_eV": 4.27, "gap_type": "indirect, but nearly direct", "valence_top_at": "zone-boundary point k = (0.5, 0.5, 0)", "conduction_bottom_at": "near k = (0.45, 0, 0.5)", "least_direct_gap_eV": 4.28, "least_direct_gap_at": "zone-boundary point k = (0.5, 0.5, 0)", "band_gap_with_spin_orbit_eV": 4.08, "gap_type_with_spin_orbit": "indirect", "least_direct_gap_with_spin_orbit_eV": 4.2}, "structure": {"cell": {"a": 7.491, "b": 7.025, "c": 7.397}, "sites": [["Ag", "4a", 0, 0, 0], ["I", "4c", 0, 0.468, 0.25], ["O", "8f", 0, 0.3081, 0.0605], ["F", "8g", 0.2311, 0.9617, 0.25]], "relaxed_in": "r²SCAN+rVV10", "starting_structure": "a calculated one, made by putting other elements into a structure from the Materials Project or the Crystallography Open Database and relaxing it with the learned potential PET-OMat"}, "ground_state": {"method": "r²SCAN+rVV10", "program": "dft", "energy_above_hull_meV_per_atom": 0, "band_gap_eV": 3.05, "band_gap_with_spin_orbit_eV": 2.87, "magnetic_order": "none"}, "run_times": {"this_property": ["HSE06 single point with band energies, 2 runs (12 atoms, 32 k-points): 10 s (bands at 2 k-points) and 12 s (bands at 1 k-point) on 16 vCPUs (AMD EPYC).", "HSE06+SOC single point with band energies (12 atoms, 32 k-points, bands at 1 k-point): 68 s on 16 vCPUs (Intel Xeon).", "Together these used 24 vCPU-minutes."]}}